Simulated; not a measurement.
{"formula": "Ti5FeSn3", "space_group": "Pbcm", "property": "orbital make-up of the electronic states", "method": {"name": "r²SCAN, with Löwdin's projections of the states", "program": "our DFT code", "known_error": "In our tests on 61 crystals, our DFT code and VASP agreed within 0.05 eV on a centre and 1 point on a share nine times in ten, but another choice of orbitals often changes a share by 10 to 60% of itself, and typically moves a centre by 0.1 eV, or by 0.3 for an early metal's d and 0.7 for a metal's p."}, "notes": ["Our DFT code projects the states on free atoms' orbitals, made orthogonal by Löwdin's method, and our own script averages over energy, so counts and shares are approximate.", "A shell's centre is the mean energy of the middle 80% of its filled states, over all its element's atoms, and its marks are the means around their 10% and 90% points. Its count includes its share of the bonds, so a formally empty shell has one too.", "Energies are from the Fermi level, and states are counted down to −12 eV, or −17 for Ti 3d, Sn 5s and Sn 5p. A shell may have gaps between its marks, so its centre is a mean and needn't be a level. Weight in a distant band can pull a mark far out, and the centre too.", "Densities of states are of both spins, and are converged to about 5%, except beside narrow peaks and in dips. Those at the Fermi level are averaged over about 0.1 eV, so beside a steep edge they take in its tail.", "The rest of the states lies in shells that aren't named, such as most elements' outer s, or in no orbital, as between the atoms. Most metals' empty p shells aren't projected on, so their neighbours' counts and shares take in part of that weight.", "These states are calculated without spin–orbit coupling, which would split Sn 5p.", "The remaining notes are on the crystal's structure and ground state.", "r²SCAN can give a metal moments that are too large, or that the real one lacks, and can choose the wrong order."], "caution": "The crystal's structure or ground state is in some doubt; see the notes after the results.", "values": {"filled_shells": {"Ti 3d": {"electrons_per_atom": 3.0, "centre_eV": -1.47, "lower_mark_eV": -4.1, "upper_mark_eV": -0.3}, "Fe 3d": {"electrons_per_atom": 6.7, "centre_eV": -2.43, "lower_mark_eV": -3.8, "upper_mark_eV": -0.9}, "Sn 5s": {"electrons_per_atom": 1.4, "centre_eV": -7.99, "lower_mark_eV": -9.5, "upper_mark_eV": -4.6}, "Sn 5p": {"electrons_per_atom": 3.2, "centre_eV": -2.95, "lower_mark_eV": -5.4, "upper_mark_eV": -1.2}}, "states_at_the_fermi_level_per_eV_per_atom": 0.64, "mean_states_per_eV_per_atom_in_ranges_from_the_fermi_level": {"−1.5 to 0 eV": 0.93, "−0.3 to 0 eV": 0.82, "0 to 0.3 eV": 0.54, "0 to 1.5 eV": 0.85}, "shares_at_the_fermi_level_percent": {"Ti 3d": 81, "Fe 3d": 7, "Sn 5p": 5, "the rest": 6}, "states_at_the_fermi_level_per_eV_per_atom_of_its_element": {"Ti 3d": 0.93, "Fe 3d": 0.43, "Sn 5s": 0.005, "Sn 5p": 0.089}}, "structure": {"cell": {"a": 14.227, "b": 8.158, "c": 5.542}, "sites": [["Ti", "4c", 0.0818, 0.25, 0], ["Ti", "4c", 0.4135, 0.25, 0], ["Ti", "4d", 0.109, 0.5983, 0.25], ["Ti", "4d", 0.2603, 0.0085, 0.25], ["Ti", "4d", 0.3715, 0.6335, 0.25], ["Fe", "4c", 0.768, 0.25, 0], ["Sn", "4d", 0.0676, 0.9341, 0.25], ["Sn", "4d", 0.2501, 0.3634, 0.25], ["Sn", "4d", 0.4511, 0.9468, 0.25]], "relaxed_in": "r²SCAN", "starting_structure": "a calculated one from the Materials Project"}, "ground_state": {"method": "r²SCAN", "program": "our DFT code", "energy_above_hull_meV_per_atom": 0, "magnetic_order": "antiferromagnetic", "kind_of_order_is_decided_in_this_method": false}, "notes_on_the_results": {"notes": ["Within 1.5 eV of the Fermi level the density of states, per eV and atom and averaged over about 0.1 eV, is highest (1.36) at the upper end of that range. Within 1.5 eV of the Fermi level it is lowest (0.52) at +0.25 eV.", "The remaining notes are on the crystal's structure and ground state.", "The crystal's relaxation began in space group P6_3/mcm with 18 atoms in the primitive cell, and didn't keep that symmetry.", "The magnetic order is undecided, since the lowest states are too close to rank with confidence.", "Against the structure on which the magnetic orders were first compared, the lowest one's relaxation shifts atoms by up to 0.25 Å."]}, "run_times": {"this_property": ["Our DFT code, r²SCAN single point with density of states, with its SCF unconverged (72 atoms, 105 k-points, 288-point k-mesh for the density of states, spin-polarised): 27 min on 32 vCPUs (AMD EPYC).", "Our DFT code, r²SCAN single point with density of states (72 atoms, 105 k-points, 288-point k-mesh for the density of states, spin-polarised): 62 min on 32 vCPUs (Intel Xeon).", "Together these used 47 vCPU-hours."]}}